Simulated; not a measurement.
{"formula": "MgF2", "space_group": "P4_2/mnm", "property": "point defect", "of": {"defect": "Li on Mg's site"}, "method": {"name": "r²SCAN supercell at one k-point, searched from several starting structures in PBEsol, corrected for its size, and set against HSE06's band edges, with the energies of the states that are stable or nearly so from a larger supercell of 192 atoms", "program": "VASP 6.6.1, with our DFT code for the band edges and the permittivity, and pydefect 0.10.1 for the correction", "known_error": "Twenty-four acceptors' levels were 0.26 eV from measured ones on average, and mostly too deep, and localised holes were up to 0.8 eV too deep; formation energies were 0.5 eV off for Schottky and Frenkel pairs, nearly all in halides, and a like calculation of neutral oxygen vacancies was 0.8 eV off; those tests had no larger supercell, with which 21 acceptors' error fell from 0.22 to 0.16 eV."}, "notes": ["Charges from +1 to −1 were calculated, in a supercell of 78 atoms whose images lie 9.7 Å apart. There, at one mean-value k-point, away from Γ, VASP relaxed twelve defect structures with PBEsol, and then, with r²SCAN, the best at each charge that the defect held. A relaxation stops, often at its first step in the second functional, once it is predicted to gain under 4 meV more in the first or 8 meV in the second, and that gain is counted. One that runs out of steps may have up to 50 meV left. The size correction (after Kumagai and Oba) uses a static permittivity of 4.6 to 5.4 by axis.", "The remaining notes are on the crystal's structure and ground state.", "The gap of a halide in r²SCAN is typically 25 to 35% too narrow, by our tests."], "caution": "Some of these results are doubtful; see the notes after them.", "structure": {"cell": {"a": 4.622, "c": 3.046}, "sites": [["Mg", "2a", 0, 0, 0], ["F", "4f", 0.3029, 0.3029, 0]], "relaxed_in": "r²SCAN", "starting_structure": "a measured one from the Crystallography Open Database"}, "values": {"host_band_gap_eV": 9.47, "stable_charges": [0, -1], "further_charges_may_be_stable": true, "transition_levels": [{"charges": "0/-1", "above_valence_band_eV": 2.89, "below_conduction_band_eV": 6.58, "kind": "hole localised at the defect"}], "formation_energy_with_fermi_level_at_valence_band_top_eV": {"0": 0.96, "-1": 3.85}, "formation_energy_with_fermi_level_in_mid_gap_eV": -0.89, "growth_for_these_energies": {"favours_the_defect": "most", "chemical_potentials_from_elements_at_0_K_eV": {"Li": -5.25, "Mg": -9.33}, "in_equilibrium_with": ["F₂ gas at 1000 K and 1 bar", "solid LiF from the Materials Project"]}, "unpaired_electrons": {"0": 1, "-1": 0}, "capture_of_a_carrier": {"charge_before": 0, "captures": "electron", "zero_phonon_line_eV": 6.58, "relaxation_energy_eV": 2.07, "mean_phonon_energy_meV": 52, "huang_rhys_factor": 39.8, "classical_barrier_to_nonradiative_capture_eV": 2.47, "emission_peak_if_radiative_eV": 4.51, "emission_width_at_300_K_eV": 0.88}}, "ground_state": {"method": "r²SCAN", "program": "our DFT code", "energy_above_hull_meV_per_atom": 0, "magnetic_order": "none"}, "notes_on_the_results": {"notes": ["Aligned by the mean electrostatic potential, HSE06's valence-band top lies 1.12 eV below r²SCAN's, and its conduction-band bottom 0.31 eV above r²SCAN's, whose gap is 8.04 eV with the supercell's settings. Unless it is said below, a deep level stays put while those edges move, so its depth changes by that edge's shift.", "With r²SCAN, VASP also relaxed the states that are stable or nearly so in a larger supercell, of 192 atoms whose images lie 13.1 Å apart, and corrected them likewise. That changed their energies by +0.03 eV at 0 with the hole trapped and +0.02 eV at −1. The results include those changes, while the structures, the relaxation that follows a capture and any other state's energy are the first cell's. Counting from the valence-band top, the first cell alone gave (0/−1) at 2.91 eV.", "At the level (0/−1) the hole is localised on a single F (one with 1 Li and 2 Mg neighbours). Its energy is taken from the orbital that it empties, in the distorted cell with that orbital filled, since r²SCAN would spread it out, and moves with the valence-band top from r²SCAN to HSE06. It isn't known whether the defect can turn positive, since no starting structure put a second hole into the first one's distortion.", "At a charge of −1, it has 6 F at 1.99 to 2.06 Å, where Mg had 6 F at 1.99 Å. At a charge of 0 the defect has the localised hole. 93% of its orbital is on one F. The F's 2 bonds to Mg, of 1.94 Å, lengthen by 0.31 Å, and its bond to Li, of 1.99 Å, lengthens by 0.18 Å.", "At a charge of 0 the defect can capture an electron from the conduction-band bottom, which frees 6.58 eV. The atoms then move, by 2.5 amu^½ Å in mass-weighted distance, and give 2.07 eV to phonons, so the emission peaks at 4.51 eV. Of that relaxation, 0.67 eV is the correction for the cell's size, mostly for the ions' polarisation beyond it. The motion and its forces are only those within the cell. By the forces that set off that motion, the phonons' mean energy is 52 meV, and so the Huang–Rhys factor is 40. That makes the band 0.77 eV wide at half its height in the cold, and 0.88 eV at 300 K. The two states' parabolas cross 2.5 eV up, which is the classical barrier to capture without light. Any error in HSE06's gap passes into these energies. Stiff modes rule the phonons' mean energy, so the Huang–Rhys factor is a lower bound. In our tests in GaN, this method's emission peaks were 0.15 to 0.9 eV too low.", "At a charge of +1 at least one starting structure didn't settle, or rearranged the whole cell, and is left out.", "By this method a hole also traps itself in the perfect crystal, by 1.42 eV, so no more than the rest of its depth binds it to the defect.", "F₂ is taken as no richer than at 1000 K and 1 bar, and all else is at 0 K. With the Fermi level less than 5.63 eV below the conduction-band bottom its energy is below zero, so it would form until it had pushed the Fermi level back.", "Only the nearest neighbours are listed, so longer bonds may be left out. HSE06 often makes so wide a gap too narrow, by a few tenths of an eV or, in the widest, by over 2 eV, so levels may lie further from one edge or both than is given, and one just inside the true gap may be missed. The edges' error also passes into the formation energies of charged states, and of those with a shallow or localised carrier."]}, "run_times": {"this_property": ["Our DFT code, r²SCAN single point (6 atoms, 128 k-points): 5 s on 4 vCPUs (Intel Xeon).", "Our DFT code, HSE06 single point with band energies (6 atoms, 108 k-points, bands at 3 k-points): 8 s on 16 vCPUs (Intel Xeon).", "Our DFT code, r²SCAN single point with band energies (6 atoms, 490 k-points, bands at 4 k-points): 4 s on 4 vCPUs (AMD EPYC 9R45).", "Our DFT code, r²SCAN DFPT Γ-point phonons, permittivity and Born charges with their ground state (6 atoms, 128 k-points, 128-point k-mesh for the density and further k-points of its own for the field's response): 30 s on 4 vCPUs (Intel Xeon).", "pydefect, finite-size charge corrections, 19 runs: 2 to 5 s each on 4 vCPUs (AMD EPYC), summing to 56 s.", "Its runs, timed or not, include those on the perfect crystal, and any on an element, but not those behind its hull of competing phases."]}}